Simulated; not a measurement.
{"property": "how strain changes a point defect's energies", "host": "B2 RuAl", "formula": "RuAl", "defect": "Sc on a site of Ru", "symbol": "Sc_Ru", "method": "Plane-wave PAW DFT, in a supercell of 128 sites with 6×6×6 k-points, Methfessel–Paxton smearing of 0.2 eV and the defect's own symmetry, at 0 K and without vibrations, dispersion or spin–orbit coupling. It started on that site and was rattled and relaxed, and no other site was searched. PBEsol relaxed the atoms to 0.005 eV/Å without strain, and to 0.01 at each strain of the series. r²SCAN and RPBE each moved the atoms again, without strain. Each method has its own lattice and elastic constants, and its cutoff's middle is 390 eV in PBEsol, 450 eV in r²SCAN and 390 eV in RPBE. Each relaxed cell was searched for lower electronic states of that symmetry. A strained one starts from the unstrained structure and magnetic order, so another form may come lower under strain. Dipoles come from the stress less the perfect supercell's, averaged over the defect's own symmetry.", "known_error": "On about 4×4×4 k-points the main method (PBEsol, or RPBE in Fe, Co and Ni) missed 63 measured volumes of solutes and vacancies in elemental metals by just over 25% of their mean size on average, with every clear sign right, which narrowly fails a mark that was set beforehand. It was worst in iron and for both vacancies that were checked, whose contractions came out about twice the measured ones. No compound was checked. The series' departures from straight lines depend on the k-mesh, and are unsure.", "definitions": "Strain and stress are positive in tension. The conventional cell's a lies along x and its b in the plane of x and y, and tensors are listed as xx, yy, zz, yz, xz and xy. The elastic dipole is minus the formation energy's slope in the strain, with the atoms' chemical potentials fixed. The relaxation volume is that energy's slope in the pressure, where 1 Å³ is 6.24 meV/GPa. It's the crystal's change of volume at a fixed number of sites. An atom's listed neighbours are only its nearest, and may leave out bonds that are over about a tenth longer. Under biaxial strain the crystal is a film on the named plane with a free face, and under uniaxial stress a bar along the named direction with free sides, both by linear elasticity.", "notes": [], "host_crystal": {"space_group": "Pm-3m", "a_b_c_Å": {"PBEsol": [2.976, 2.976, 2.976], "r²SCAN": [2.983, 2.983, 2.983], "RPBE": [3.021, 3.021, 3.021]}, "volume_per_atom_Å3": {"PBEsol": 13.18, "r²SCAN": 13.27, "RPBE": 13.79}, "bulk_modulus_GPa": {"PBEsol": 219, "r²SCAN": 221, "RPBE": 194}, "elastic_constants_in_PBEsol_GPa": {"C11": 337, "C12": 160, "C44": 136}}, "structure_in_PBEsol": {"point_group_within_0.04_Å": "m-3m", "in_words": "One Sc has 8 Al at 2.75 Å and 6 Ru at 2.88 Å, and lies on a site of Ru, which in the perfect crystal has 8 neighbours at a mean 2.58 Å.", "nearest_atoms_Å": ["Sc 0.00 0.00 0.00", "Al 1.59 1.59 1.59", "Al -1.59 1.59 1.59", "Al 1.59 1.59 -1.59", "Al -1.59 1.59 -1.59", "Al -1.59 -1.59 1.59", "Al 1.59 -1.59 1.59", "Al -1.59 -1.59 -1.59", "Al 1.59 -1.59 -1.59", "Ru 0.00 0.00 2.88", "Ru 2.88 0.00 0.00", "Ru -2.88 0.00 0.00", "Ru 0.00 0.00 -2.88", "Ru 0.00 2.88 0.00", "Ru 0.00 -2.88 0.00"]}, "Bader_charges_and_volumes_in_PBEsol": "Sc +1.23 e and 10.4 Å³; the perfect host's Al +1.95 e and 5.3 Å³; the perfect host's Ru -1.95 e and 21.1 Å³", "elastic_dipole_eV": {"PBEsol": [11.4, 11.4, 11.4, 0.0, 0.0, 0.0], "r²SCAN": [12.2, 12.2, 12.2, 0.0, 0.0, 0.0], "RPBE": [11.1, 11.1, 11.1, 0.0, 0.0, 0.0]}, "relaxation_volume_Å3": {"PBEsol": 8.3, "r²SCAN": 8.9, "RPBE": 9.2}, "slopes_of_the_formation_energy": {"meV_per_%_of_biaxial_strain": {"(0 0 1)": {"PBEsol": -119, "r²SCAN": -132, "RPBE": -118}}, "meV_per_%_of_strain_under_uniaxial_stress": {"[1 0 0]": {"PBEsol": -40, "r²SCAN": -45, "RPBE": -40}}}, "agreement_of_the_methods": "Each of the defect's volumes and slopes has 3 methods. Of the 3 that aren't close to zero, they agree on every sign, and their range is a median 10% of the largest size.", "series_in_PBEsol": {"hydrostatic_pressure": {"volume_change_%": [-1.5, 0.0, 1.5], "pressure_GPa": [3.41, 0.0, -3.17], "defect": {"change_in_formation_energy_meV": [171, 0, -170], "mean_distance_from_Sc_to_its_8_nearest_Al_Å": [2.732, 2.749, 2.766]}}, "biaxial_strain_on_(0 0 1)": {"strain_%": [-2.0, -1.0, 0.0, 1.0, 2.0], "stress_GPa": [-7.35, -3.56, 0.0, 3.35, 6.53], "volume_change_per_unit_strain": 1.05, "defect": {"change_in_formation_energy_meV": [219, 114, 0, -124, -254], "mean_distance_from_Sc_to_its_8_nearest_Al_Å": [2.723, 2.736, 2.749, 2.762, 2.775]}}, "uniaxial_stress_along_[1 0 0]": {"strain_%": [-1.0, 0.0, 1.0], "stress_GPa": [-2.4, 0.0, 2.28], "volume_change_per_unit_strain": 0.36, "defect": {"change_in_formation_energy_meV": [38, 0, -43], "mean_distance_from_Sc_to_its_8_nearest_Al_Å": [2.744, 2.749, 2.753]}}}, "run_times": ["PBEsol relaxation, in the DFT code (128 atoms): 72 s on 32 vCPUs (AMD EPYC 9755).", "PBEsol relaxation and search for lower states of the perfect supercell, in the DFT code (128 atoms): 69 s on 32 vCPUs (AMD EPYC).", "PBEsol relaxation and search for lower states, in the DFT code (128 atoms): 1,866 s on 32 vCPUs (Intel Xeon).", "PBEsol relaxations and searches for lower states under strain of the perfect supercell, in the DFT code, 3 runs (128 atoms): 167 to 805 s each on 32 vCPUs (AMD EPYC).", "PBEsol relaxations and searches for lower states under strain, in the DFT code, 3 runs (128 atoms): 1,216 to 2,341 s each on 32 vCPUs (AMD EPYC 9755, Intel Xeon).", "r²SCAN relaxation and search for lower states of the perfect supercell, in the DFT code (128 atoms): 114 s on 32 vCPUs (AMD EPYC).", "r²SCAN relaxation and search for lower states, in the DFT code (128 atoms): 746 s on 32 vCPUs (AMD EPYC).", "RPBE relaxation and search for lower states of the perfect supercell, in the DFT code (128 atoms): 80 s on 32 vCPUs (AMD EPYC).", "RPBE relaxation and search for lower states, in the DFT code (128 atoms): 311 s on 32 vCPUs (AMD EPYC)."]}